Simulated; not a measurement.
{"formula": "CsNbB2O6", "space_group": "Pmn2_1", "property": "surface energy and band edges", "of": {"face": "(1 1 0)", "termination": "half a plane of O, with B at 0.71 Å, half a plane of O at 0.91 Å and O at 1.10 Å beneath it as cut"}, "method": {"name": "r²SCAN on a slab, with HSE06 for the band edges that are marked so", "program": "dft", "known_error": "In our tests on ten faces, ionisation energies were on average 0.4 eV off in HSE06 and 0.8 in r²SCAN, and up to 1.1 and 1.7 too low (MgO), and seven faces' affinities 0.3 and 0.4 eV off on average, and up to 0.9 and 1.2; the surface energy is untested."}, "notes": ["The band edges are the crystal's own, and leave out the face's states in the gap.", "The cut isn't flat, but goes round some atoms.", "The cut breaks 9.6 Cs–O (3.12 to 3.30 Å) and 4.8 Nb–O (1.97 to 2.20 Å) bonds per nm², for the two new faces together.", "The slab is bare and stoichiometric. A learned potential (PET-OMat) chose its cut and starting positions, from which r²SCAN relaxed it, with its middle held. A reconstruction may have been missed.", "The remaining notes are on the crystal's structure and ground state.", "In a wide-gap oxide of Ti, V, Nb, Ta, Mo or W, the gap in r²SCAN is typically 0 to 15% below the measured edge of absorption, by our tests."], "caution": "Some of these results are doubtful; see the notes after them.", "structure": {"cell": {"a": 7.579, "b": 3.996, "c": 9.766}, "sites": [["Cs", "2a", 0, 0.0305, 0], ["Nb", "2a", 0, 0.3859, 0.3897], ["B", "4b", 0.1632, 0.5111, 0.678], ["O", "2a", 0, 0.5346, 0.7439], ["O", "2a", 0, 0.937, 0.3889], ["O", "4b", 0.1765, 0.4408, 0.5429], ["O", "4b", 0.191, 0.4346, 0.2551]], "relaxed_in": "r²SCAN", "starting_structure": "a measured one from the Crystallography Open Database", "slab": {"atoms": 100, "thickness_A": 17.7, "surface_cell": {"a": 8.57, "b": 9.77, "gamma": 90.0}}}, "values": {"surface_energy_J_per_m2": 0.75, "ionisation_energy_eV": 6.06, "electron_affinity_eV": 2.25, "ionisation_energy_hse06_eV": 6.84, "electron_affinity_hse06_eV": 2.02, "gap_at_face_eV": 3.07, "filled_surface_states_above_valence_top_eV": 0.74, "tensile_surface_stress_averaged_over_directions_N_per_m": -0.1, "outer_atoms_move_out_from_slab_middle_A": {"O": 0.66}}, "ground_state": {"method": "r²SCAN", "program": "dft", "energy_above_hull_meV_per_atom": 0, "magnetic_order": "none"}, "notes_on_the_results": {"notes": ["Relaxing moves Cs atoms by up to 3.0 Å, so the values are of a face that has rearranged, and may no longer end as it was cut.", "Another cut of this face gives 0.71 J/m²."]}, "run_times": {"this_property": ["The learned potential PET-OMat, first guess at the structure, which DFT may not use (20 atoms): 11 s on 4 vCPUs (AMD EPYC).", "The learned potential PET-OMat, screening and relaxations of candidate slabs, 2 runs (at most 128 atoms): 6.7 min (1 face) and 22 min (14 faces) on 16 vCPUs (AMD EPYC).", "r²SCAN relaxation in a fixed cell, 6 runs (cell with vacuum): from 29 s (60 atoms, 4 k-points, 11 steps) to 95 s (100 atoms, 4 k-points, 13 steps) on 16 vCPUs (AMD EPYC), summing to 6.3 min.", "r²SCAN single point, 8 runs (cell with vacuum): from 15 s (60 atoms, 4 k-points) to 53 s (100 atoms, 9 k-points) on 16 vCPUs (AMD EPYC), summing to 4.0 min.", "r²SCAN single point, 3 runs: from 13 s (20 atoms, 63 k-points) to 38 s (60 atoms, 4 k-points, cell with vacuum) on 4 vCPUs (AMD EPYC), summing to 68 s.", "r²SCAN single point with band energies, 3 runs (100 atoms, 9 k-points, bands at 14 k-points, cell with vacuum): 81 to 99 s each on 16 vCPUs (AMD EPYC), summing to 4.4 min.", "r²SCAN single point with band energies, 2 runs (20 atoms, bands at 1 k-point): 12 s (20 k-points) and 13 s (32 k-points) on 4 vCPUs (AMD EPYC).", "HSE06 single point with band energies (20 atoms, 20 k-points, bands at 4 k-points): 19 s on 16 vCPUs (AMD EPYC).", "HSE06 single point, 3 runs (60 atoms, 4 k-points, cell with vacuum): 48 to 84 s each on 16 vCPUs (AMD EPYC), summing to 3.6 min.", "Together these used 13 vCPU-hours.", "These runs were for 3 cuts of its faces together."]}}